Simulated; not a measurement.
{"formula": "Ag2MoCl6", "space_group": "P-1", "property": "magnetic ordering temperature, exchange couplings and magnons", "method": {"name": "r²SCAN+U+rVV10 (U = 2.7 eV on Mo) fit to collinear orders' energies, with a classical Monte Carlo", "program": "The DFT code and UppASD 6.0.2", "known_error": "On oxides and fluorides with a U it was mostly too low, and came within a quarter of the measured ordering temperature for 7 of 9 in our first test but only 1 of 11 in a second, where it gave 0.1 to 2 times the measured one, and it was far too high for a ferromagnetic iodide."}, "notes": ["These values belong to the calculated collinear order, which may well not be the real one, and another order would have others.", "The couplings are from the energies of collinear orders, with the relaxed crystal held. 17 runs were made, in cells of up to 36 atoms. The k-meshes have 24 to 60 points.", "The model leaves out anisotropy, which can hold a collinear order against a small gain.", "The Curie–Weiss temperature is much rougher than an ordering temperature, and can have the wrong sign where couplings compete.", "A coupling's neighbours are the number of such pairs that an atom of its first site has, on average.", "With the same couplings, quantum spins S would have mean-field and Curie–Weiss temperatures (S + 1)/S times as large as these classical ones.", "With a U the couplings and magnons may still be too strong. Classical spins order too low, which can hide that in the temperature.", "The remaining notes are on the crystal's structure and ground state.", "r²SCAN+U+rVV10 can choose the wrong magnetic order, or give one to a crystal that really has none.", "With a U, an order of the d orbitals can distort a crystal far more than it really does."], "caution": "Some of these results are doubtful; see the notes after them.", "structure": {"cell": {"a": 6.443, "b": 6.471, "c": 6.528, "alpha": 64.32, "beta": 64.7, "gamma": 61.52}, "sites": [["Ag", "2i", 0.2751, 0.2326, 0.2888], ["Mo", "1a", 0, 0, 0], ["Cl", "2i", 0.1018, 0.7683, 0.7472], ["Cl", "2i", 0.2764, 0.6588, 0.211], ["Cl", "2i", 0.3323, 0.152, 0.7316]], "relaxed_in": "r²SCAN+U+rVV10 (U = 2.7 eV on Mo)", "starting_structure": "a calculated one, made by putting other elements into a structure from the Materials Project or the Crystallography Open Database and relaxing it with the learned potential PET-OMat"}, "values": {"curie_temperature_K": null, "mean_field_temperature_K": null, "curie_weiss_temperature_K": 9.5, "model_keeps_the_order": false, "magnon_bandwidth_meV": null, "mean_spins_with_what_they_induce_μB": {"Mo": 2.0}, "chief_couplings": [{"pair": "Mo–Mo", "distance_Å": 6.44, "neighbours": 2, "J_meV": -1.02}, {"pair": "Mo–Mo", "distance_Å": 6.47, "neighbours": 2, "J_meV": 1.71}, {"pair": "Mo–Mo", "distance_Å": 6.53, "neighbours": 2, "J_meV": 0.12}, {"pair": "Mo–Mo", "distance_Å": 6.61, "neighbours": 2, "J_meV": 1.39}, {"pair": "Mo–Mo", "distance_Å": 6.92, "neighbours": 2, "J_meV": -0.83}, {"pair": "Mo–Mo", "distance_Å": 6.94, "neighbours": 2, "J_meV": -0.19}, {"pair": "Mo–Mo", "distance_Å": 9.25, "neighbours": 2, "J_meV": 0.05}]}, "ground_state": {"method": "r²SCAN+U+rVV10", "program": "dft", "energy_above_hull_meV_per_atom": 31, "magnetic_order": "ferromagnetic"}, "notes_on_the_results": {"notes": ["They are fitted to E = −Σ J e·e over pairs of unit vectors, so a positive J favours parallel spins. There are 7 couplings, out to 9.3 Å, which take in those of longer bonds. The fit misses the energies by 0.03 meV per spin, where those energies span 7.8 meV per spin. One of the orders lies 1.7 meV per spin below the calculated order.", "All of one atom's couplings add up to: Mo +2.47 meV.", "Cooled in UppASD, the model ends in a spiral with a period of about 12 Å, 1.9 meV per spin below this order. That gain is 60.4% of the cooled state's energy. In that state the Mo–Mo pairs at 6.44 Å that are parallel in this order have a mean cosine of +0.04, and the Mo–Mo pairs at 6.92 Å that are parallel in this order have a mean cosine of −0.96.", "In a classical Monte Carlo (UppASD) the cooled state orders at 14 K, against 24 K in mean field. Since that state isn't the collinear order that was calculated, neither of its temperatures is given as a value.", "The remaining notes are on the crystal's structure and ground state.", "The crystal's relaxation began in space group R-3 with 9 atoms in the primitive cell, and didn't keep that symmetry.", "Started from a learned potential's guess instead, DFT relaxes the crystal into another form, with space group R-3 and 23.24 Å³ per atom, which is 6 meV per atom lower, and which the energy above the hull doesn't count.", "The gap depends on the magnetic order: on the k-points of the final runs in r²SCAN+U+rVV10, an order with opposed spins at +1.7 meV per Mo has a gap about 0.3 eV wider than the given order's.", "The gap in r²SCAN+U+rVV10 may be too narrow, but a U on Mo or W can also open a gap in a crystal that is really a metal."]}, "run_times": {"this_property": ["r²SCAN+U+rVV10 single point, 17 runs (spin-polarised): from 20 s (18 atoms, 60 k-points) to 2.0 min (36 atoms, 30 k-points) on 16 vCPUs, summing to 18 min.", "UppASD, classical Heisenberg Monte Carlo temperature scan with the model's ground state (2 spins and 14 couplings per cell, supercells of some thousands of spins): 16 s on 16 vCPUs (AMD EPYC).", "Together these used 4.9 vCPU-hours."]}}